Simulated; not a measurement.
{"formula": "Ba4AgSb3O12", "space_group": "Im-3m", "property": "Seebeck coefficient against doping and temperature", "of": {"carriers": "holes"}, "method": {"name": "Boltzmann equation at a constant relaxation time, on r²SCAN's bands with spin–orbit coupling", "program": "The DFT code and BoltzTraP2 26.3.1", "known_error": "In our tests on 18 doped crystals with gaps under 1 eV in r²SCAN, it missed 76 measured coefficients by 24 μV/K in the median, and nine in ten by under 100."}, "notes": ["BoltzTraP2 interpolated the bands from 36 k-points that symmetry leaves distinct, and misses further points near the edges by about 1 meV.", "The undoped values hang on the gap, and the coefficient above all on the assumption that electrons and holes have the same relaxation time. At 300 K they hold only for a perfect crystal, since a real one's defects can outnumber so few carriers.", "Each mass is that of one parabolic band with as many holes and the same conductivity or Seebeck coefficient. Those are of the holes alone, and count the undoped crystal's own among them.", "While one sign of carrier conducts, the coefficient depends on how the relaxation time changes with energy, and not on its length. The second set of values has scattering in proportion to the density of states, which in doped crystals missed measurements by more, nearly always falling short, and sometimes had the wrong sign.", "Doping only moves the Fermi level in the static crystal's bands, which is crude at 10²¹ per cm³. Phonon drag and polarons are left out, and whether the crystal can be so doped or so heated isn't calculated.", "The remaining notes are on the crystal's structure and ground state.", "r²SCAN puts Cu's and Ag's filled d levels too high, so such a compound's gap is typically 0.8 to 1.5 eV too narrow, and can close."], "caution": "Some of these results are doubtful; see the notes after them.", "values": {"net_doping_per_cm3": [1e+18, 1e+19, 1e+20, 1e+21], "seebeck_coefficient_microvolt_per_K": {"300 K": [603, 407, 218, 92], "600 K": [-151, 425, 324, 155], "900 K": [-183, -90, 324, 183]}, "seebeck_coefficient_with_scattering_by_density_of_states_microvolt_per_K": {"300 K": [524, 344, 158, 20], "600 K": [-373, -288, 214, 78], "900 K": [-239, -273, -214, 103]}, "conductivity_over_relaxation_time_1e18_per_ohm_m_s": {"300 K": [0.019, 0.19, 1.8, 15], "600 K": [0.11, 0.17, 1.5, 13], "900 K": [0.88, 0.66, 1.3, 11]}, "undoped_seebeck_coefficient_microvolt_per_K": {"300 K": -468, "600 K": -254, "900 K": -189}, "undoped_seebeck_coefficient_with_scattering_by_density_of_states_microvolt_per_K": {"300 K": -674, "600 K": -344, "900 K": -235}, "undoped_conductivity_over_relaxation_time_1e18_per_ohm_m_s": {"300 K": 0.001, "600 K": 0.14, "900 K": 0.91}, "undoped_carriers_of_each_sign_per_cm3": {"300 K": 8000000000000000.0, "600 K": 1.2e+18, "900 K": 8.3e+18}, "fermi_level_below_the_valence_band_top_eV": {"300 K": [-0.12, -0.06, 0.01, 0.13], "600 K": [-0.27, -0.18, -0.06, 0.09], "900 K": [-0.34, -0.3, -0.15, 0.05]}, "conductivity_mass_in_electron_masses": {"300 K": [1.5, 1.5, 1.5, 1.9], "600 K": [1.8, 1.8, 1.9, 2.1], "900 K": [2.3, 2.3, 2.3, 2.6]}, "seebeck_mass_in_electron_masses": {"300 K": [2.4, 2.4, 2.4, 3.2], "600 K": [2.8, 2.8, 2.9, 3.2], "900 K": [2.8, 2.8, 2.8, 2.8]}, "highest_power_factor_over_relaxation_time_1e10_W_per_m_K2_s": {"300 K": 13, "600 K": 31, "900 K": 37}, "doping_at_that_power_factor_per_cm3": {"300 K": 1e+21, "600 K": 1e+21, "900 K": 1e+21}, "seebeck_coefficient_at_that_power_factor_microvolt_per_K": {"300 K": 92, "600 K": 155, "900 K": 183}, "with_a_coefficient_of_at_least_100_microvolt_per_K": {"highest_power_factor_over_relaxation_time_1e10_W_per_m_K2_s": {"300 K": 12}, "doping_at_that_power_factor_per_cm3": {"300 K": 7e+20}, "seebeck_coefficient_at_that_power_factor_microvolt_per_K": {"300 K": 101}}, "gap_of_these_bands_eV": 0.4}, "structure": {"cell": {"a": 8.362}, "sites": [["Ag", "2a", 0, 0, 0], ["Ba", "8c", 0.25, 0.25, 0.25], ["Sb", "6b", 0, 0.5, 0.5], ["O", "12d", 0.25, 0, 0.5], ["O", "12e", 0.2739, 0, 0]], "relaxed_in": "r²SCAN", "starting_structure": "a calculated one from the Alexandria database"}, "ground_state": {"method": "r²SCAN", "program": "dft", "energy_above_hull_meV_per_atom": 0, "magnetic_order": "none"}, "notes_on_the_results": {"notes": ["The undoped crystal's own electrons and holes change the coefficient by 10 μV/K or more up to 10¹⁹ per cm³ at 600 K and up to 10²⁰ at 900 K, and the second set's often at heavier doping and lower temperature too. Those values, of which some even have their sign reversed, hang on the gap, and on giving electrons and holes the same relaxation time. r²SCAN usually makes a gap too narrow. HSE06 gives these bands a gap of 1.23 eV.", "The bands have a gap of 0.40 eV, against a gap of 0.42 eV without spin–orbit coupling.", "Within 0.3 eV of their top, the valence bands have maxima at Γ (one valley, shared by 2 bands) and at P (2 valleys, 0.21 eV lower). Valleys with a barrier of under 15 meV between them count as one.", "The highest power factor is sought among the dopings of 10¹⁷ to 10²¹ per cm³ that give the coefficient the carriers' own sign, and leave the Fermi level within 0.5 eV of the gap. At 300, 600 and 900 K it is still rising at one of those limits. At 300 K its coefficient is under 100 μV/K in size, so the carriers' own conduction of heat would leave a poor thermoelectric."]}, "run_times": {"this_property": ["r²SCAN+SOC single point with band energies, 3 runs (20 atoms, 4×4×4 k-mesh): from 16 s (bands at 8 k-points) to 40 s (bands at 42 k-points) on 16 vCPUs (Intel Xeon), summing to 73 s.", "BoltzTraP2, band interpolation and Boltzmann transport (20 atoms, 4 bands, 36 irreducible k-points): 3 s on 4 vCPUs (Intel Xeon).", "BoltzTraP2, band interpolation and search for valleys (20 atoms, 4 bands, 36 irreducible k-points): 2 s on 4 vCPUs (Intel Xeon).", "Together these used 20 vCPU-minutes."]}}